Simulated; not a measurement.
{"formula": "Zr2NbIr", "space_group": "P4/mmm", "property": "optical response and colour of a metal", "method": {"name": "r²SCAN", "program": "dft", "known_error": "In our tests on 21 metals, its reflectance near 633 nm missed the measured one by 4 percentage points in the median, but by 19 to 28 in copper, TiN and AuAl₂, and in an earlier test by 38 in VN."}, "notes": ["The spectrum is that of independent particles, without local fields or spin–orbit coupling. The free electrons' damping isn't calculated, but taken as 0.1 eV. The transitions between bands are smeared by 0.1 eV, and their lifetimes, which would smooth peaks and dips, are left out.", "A reflectance is a flat surface's at normal incidence, and the colour is that of its mirror reflection in daylight. They and ε are means over polarisations. The film is free-standing and has that mean ε, and the sunlight is AM1.5G. The sphere is far smaller than the wavelength, and a value for a range is a mean over photon energy.", "The lowest plasmon is taken as the first energy at which ε₁ rises through zero with an ε₂ under 2, or under 5 if that zero is sharp. The strongest peak of energy loss can lie far higher. Over 8 eV ε₁ often grazes zero, so the plasmon can be many eV wide, and another zero could have counted. Its energy hasn't been tested against measurement."], "values": {"unscreened_plasma_energy_of_free_electrons_eV": 5.86, "least_unscreened_plasma_energy_over_polarisations_eV": 5.76, "polarisation_of_plasmon_and_onset": "none, as they are those of the mean ε", "lowest_plasmon_eV": 12.71, "interband_onset_eV": null, "reflectance_percent": {"450 nm": 57, "550 nm": 62, "633 nm": 63, "650 nm": 63}, "permittivity_at_633_nm": {"ε1": -6.6, "ε2": 25}, "interband_ε2": {"0.5 eV": 88, "0.75 eV": 61, "1 eV": 43, "1.25 eV": 36, "1.5 eV": 32, "2 eV": 24, "3 eV": 16, "5 eV": 12}, "plasmonic_quality_−ε1/ε2_at_633_nm": 0.27, "colour_CIELAB": {"L*": 82, "a*": 0, "b*": 4, "C*": 4}, "sunlight_absorbed_by_an_opaque_piece_percent": 33, "daylight_through_a_10_nm_film_percent": 19, "width_of_hyperbolic_range_eV": 0.0, "absorption_of_a_small_sphere_in_water_um2_per_um3": {"400 to 700 nm": 13, "700 to 1350 nm": 3.9}, "mean_interband_ε2_from_800_to_2500_nm": 49}, "structure": {"cell": {"a": 4.731, "c": 3.323}, "sites": [["Zr", "2e", 0, 0.5, 0.5], ["Nb", "1a", 0, 0, 0], ["Ir", "1c", 0.5, 0.5, 0]], "relaxed_in": "r²SCAN", "starting_structure": "a calculated one from the Alexandria database"}, "ground_state": {"method": "r²SCAN", "program": "dft", "energy_above_hull_meV_per_atom": 125, "magnetic_order": "none"}, "notes_on_the_results": {"notes": ["The free electrons' plasma energy is 5.86 eV (5.8 across c and 6.0 along c). With the transitions between bands, the lowest plasmon lies at 12.71 eV, where the mean ε₁ rises through zero and ε₂, with the free electrons' part, is 1.5.", "The mean ε₂ of the transitions between bands is already over 1 at 0.3 eV, the lowest energy that is looked at, so no onset is given. A clear window, in which it stays under 1 just above the plasmon, is looked for only where the plasmon lies under 5 eV.", "At 633 nm, depending on the polarisation, it reflects 62% across c and 65% along c, a contrast of 4 points by the unrounded values.", "The absorption of a small sphere of it in water has no strong, clear peak between 0.5 and 5 eV, but rises to 44 μm² per μm³ by 5 eV. The sphere's plasmon needs ε₁ near −3.5 and a small ε₂.", "From 3.40 eV to 3.82 eV, ε₁ is negative for one polarisation and positive for another. But to count as hyperbolic it has to be larger in size than ε₂ in both, and no such range is 0.05 eV wide. Within that stretch it comes nearest at 3.52 eV, where ε is 1.1 + 14i across c and −4.3 + 12i along c."]}, "run_times": {"this_property": ["r²SCAN single point with independent-particle optics (4 atoms, 784 k-points, 392-point k-mesh for the optics, 71 bands, k·p interpolation between the k-points): 36 s on 4 vCPUs (AMD EPYC)."]}}